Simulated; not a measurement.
{"formula": "TiFe", "space_group": "Pm-3m", "property": "sound speeds, the Debye temperature, and rough estimates of the thermal conductivity", "method": {"name": "Christoffel's equation for sound, starting from the crystal as relaxed in r²SCAN+D4", "program": "dft", "run_in": "r²SCAN+D4", "by_quantity": ["Debye temperature, longitudinal speed of sound, transverse speed of sound: r²SCAN+D4, from the elastic constants"], "in_general": "The elastic constants, from strained cells in the ground state's own method, give the speeds and the Debye temperature. Cahill's model gives the conductivity of a glass, and Slack's formula a rough one for the crystal, with no scattering calculated and the anharmonicity guessed from Poisson's ratio. In our test on 51 measured crystals, with r²SCAN's elastic constants, Slack's was typically off by a factor of 2.6, either way. The ground state's own program gives the stresses. Our own scripts fit the elastic constants to them, and apply the published formulas."}, "values": {"longitudinal_sound_speed_of_a_polycrystal_in_km/s": 7.33, "shear_sound_speed_of_a_polycrystal_in_km/s": 4.16, "Debye_mean_of_the_sound_speeds_in_km/s": 4.59, "highest_sound_speed_in_any_direction_in_km/s": 7.94, "lowest_sound_speed_in_any_direction_in_km/s": 3.71, "acoustic_impedance_of_a_polycrystal_in_MRayl": 50.1, "Debye_temperature_from_the_elastic_constants_in_K": 588, "least_lattice_thermal_conductivity_at_300_K_by_Cahill's_model_in_W/(m_K)": 1.28, "lattice_thermal_conductivity_at_300_K_by_Slack's_formula_in_W/(m_K)": null}, "structure": {"cell": {"a": 2.933}, "sites": [["Ti", "1a", 0, 0, 0], ["Fe", "1b", 0.5, 0.5, 0.5]], "relaxed_in": "r²SCAN+D4", "starting_structure": "a measured one from the Crystallography Open Database"}, "notes_on_the_results": {"notes": ["Sound, from the elastic constants by the DFT code's r²SCAN+D4: in a polycrystal 7.33 km/s lengthwise and 4.16 in shear, from a bulk modulus of 209 GPa, a shear modulus of 118 GPa and a density of 6.83 g/cm³. Its acoustic impedance is 50.1 MRayl.", "The three waves' speeds in km/s are 7.94, 3.71 and 3.71 along a. Over all directions they range from 3.71 to 7.94.", "Debye temperature: 588 K, from a mean speed of 4.59 km/s, which is over the single crystal's directions and weights the slowest waves most.", "Cahill's model gives 1.28 W/(m K) at 300 K for the conductivity that its lattice would have as a glass, which is roughly the least that it could have.", "In r²SCAN+D4 it is a metal, whose electrons carry and scatter heat, so Slack's estimate is left out.", "A scan of these strained cells with the program dftd4 found no sharp step in D4."]}, "run_times": {"this_calculation": ["r²SCAN+D4 relaxation in a fixed cell for the elastic constants, 2 runs (2 atoms, 28×28×28 k-mesh, 1 step): 14 to 23 s each on 16 vCPUs.", "r²SCAN+D4 relaxation in a fixed cell for the elastic constants (2 atoms, 28×28×28 k-mesh, 1 step): 11 s on 4 vCPUs (Intel Xeon).", "dftd4, D4 dispersion coefficients under strain (2 atoms): 1 s on 4 vCPUs (Intel Xeon).", "Together these used 11 vCPU-minutes."]}}